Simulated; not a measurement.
{"formula": "Y3AgAl3Sn2", "space_group": "P-62m", "property": "optical response and colour of a metal", "method": {"name": "r²SCAN", "program": "dft", "known_error": "In our tests on 21 metals, its reflectance near 633 nm missed the measured one by 4 percentage points in the median, but by 19 to 28 in copper, TiN and AuAl₂, and in an earlier test by 38 in VN."}, "notes": ["The spectrum is that of independent particles, without local fields or spin–orbit coupling. The free electrons' damping isn't calculated, but taken as 0.1 eV. The transitions between bands are smeared by 0.1 eV, and their lifetimes, which would smooth peaks and dips, are left out.", "A reflectance is a flat surface's at normal incidence, and the colour is that of its mirror reflection in daylight. They and ε are means over polarisations. The film is free-standing and has that mean ε, and the sunlight is AM1.5G. The sphere is far smaller than the wavelength, and a value for a range is a mean over photon energy. The dip is the lowest clear local minimum from 390 to 750 nm, and its place is only rough.", "The lowest plasmon is taken as the first energy at which ε₁ rises through zero with an ε₂ under 2, or under 5 if that zero is sharp. The strongest peak of energy loss can lie far higher. Over 8 eV ε₁ often grazes zero, so the plasmon can be many eV wide, and another zero could have counted. Its energy hasn't been tested against measurement."], "values": {"unscreened_plasma_energy_of_free_electrons_eV": 3.44, "least_unscreened_plasma_energy_over_polarisations_eV": 2.9, "polarisation_of_plasmon_and_onset": "across c", "lowest_plasmon_eV": 14.07, "interband_onset_eV": null, "reflectance_percent": {"450 nm": 55, "550 nm": 53, "633 nm": 55, "650 nm": 56}, "permittivity_at_633_nm": {"ε1": -0.08, "ε2": 22}, "dip_in_reflectance": {"wavelength_nm": 580, "reflectance_percent": 52}, "interband_ε2": {"0.5 eV": 30, "0.75 eV": 21, "1 eV": 22, "1.25 eV": 34, "1.5 eV": 35, "2 eV": 21, "3 eV": 16, "5 eV": 6.6}, "plasmonic_quality_−ε1/ε2_at_633_nm": 0.0, "colour_CIELAB": {"L*": 78, "a*": 0, "b*": -1, "C*": 1}, "sunlight_absorbed_by_an_opaque_piece_percent": 44, "daylight_through_a_10_nm_film_percent": 20, "width_of_hyperbolic_range_eV": 0.0, "absorption_of_a_small_sphere_in_water_um2_per_um3": {"400 to 700 nm": 13, "700 to 1350 nm": 3.8}, "mean_interband_ε2_from_800_to_2500_nm": 28}, "structure": {"cell": {"a": 7.303, "c": 4.389}, "sites": [["Y", "3f", 0.4014, 0, 0], ["Ag", "1a", 0, 0, 0], ["Al", "3g", 0.7722, 0, 0.5], ["Sn", "2d", "1/3", "2/3", 0.5]], "relaxed_in": "r²SCAN", "starting_structure": "a calculated one from the Alexandria database"}, "ground_state": {"method": "r²SCAN", "program": "dft", "energy_above_hull_meV_per_atom": 36, "magnetic_order": "none"}, "notes_on_the_results": {"notes": ["The free electrons' plasma energy is 3.44 eV (3.7 across c and 2.9 along c). The plasmon is given for light polarised across c, where the crystal conducts best. That polarisation's ε₁ first rises through zero at 0.76 eV, but with an ε₂ of 26 that is too damped to count as a plasmon. The lowest zero that is sharp, or has little loss, is the plasmon at 14.07 eV.", "Up to 8 eV, the mean ε₂ of the transitions between bands has a local peak of 38 at 1.4 eV. For light polarised across c, the ε₂ of the transitions between bands is already over 1 at 0.3 eV, the lowest energy that is looked at, so no onset is given. A clear window, in which it stays under 1 just above the plasmon, is looked for only where the plasmon lies under 5 eV.", "At 633 nm, by axis, ε is −1.2 + 24i across c and 2.3 + 18i along c. Depending on the polarisation, it reflects 57% across c and 50% along c, a contrast of 8 points by the unrounded values.", "The absorption of a small sphere of it in water has no strong, clear peak between 0.5 and 5 eV, but rises to 79 μm² per μm³ by 5 eV. The sphere's plasmon needs ε₁ near −3.5 and a small ε₂.", "From 2.33 eV to 3.80 eV, ε₁ is negative for one polarisation and positive for another, and that is the widest of several such stretches. But to count as hyperbolic it has to be larger in size than ε₂ in both, and no such range is 0.05 eV wide. Within that stretch it comes nearest at 3.20 eV, where ε is −6.0 + 15i across c and 5.7 + 13i along c."]}, "run_times": {"this_property": ["r²SCAN single point with independent-particle optics (9 atoms, 360 k-points, 119 bands, k·p interpolation between the k-points): 56 s on 4 vCPUs (AMD EPYC)."]}}